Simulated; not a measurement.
{"formula": "YScAl", "space_group": "P-62m", "property": "orbital make-up of the electronic states", "method": {"name": "r²SCAN, with Löwdin's projections of the states", "program": "our DFT code", "known_error": "In our tests on 61 crystals, our DFT code and VASP agreed within 0.05 eV on a centre and 1 point on a share nine times in ten, but another choice of orbitals often changes a share by 10 to 60% of itself, and typically moves a centre by 0.1 eV, or by 0.3 for an early metal's d and 0.7 for a metal's p."}, "notes": ["Our DFT code projects the states on free atoms' orbitals, made orthogonal by Löwdin's method, and our own script averages over energy, so counts and shares are approximate.", "A shell's centre is the mean energy of the middle 80% of its filled states, over all its element's atoms, and its marks are the means around their 10% and 90% points. Its count includes its share of the bonds, so a formally empty shell has one too.", "Energies are from the Fermi level, and states are counted down to −17 eV. A shell may have gaps between its marks, so its centre is a mean and needn't be a level. Weight in a distant band can pull a mark far out, and the centre too.", "Densities of states are of both spins, and are converged to about 5%, except beside narrow peaks and in dips. Those at the Fermi level are averaged over about 0.1 eV, so beside a steep edge they take in its tail.", "The rest of the states lies in shells that aren't named, such as most elements' outer s, or in no orbital, as between the atoms. Most metals' empty p shells aren't projected on, so their neighbours' counts and shares take in part of that weight.", "The d shells of Y and Sc are wide enough to take in part of the neighbours' states, so their weight in the filled states and at the Fermi level can be too high.", "The remaining notes are on the crystal's structure and ground state.", "r²SCAN can give a metal moments that are too large, or that the real one lacks, and can choose the wrong order."], "values": {"filled_shells": {"Y 4d": {"electrons_per_atom": 2.1, "centre_eV": -1.35, "lower_mark_eV": -4.0, "upper_mark_eV": -0.3}, "Sc 3d": {"electrons_per_atom": 1.7, "centre_eV": -1.04, "lower_mark_eV": -3.3, "upper_mark_eV": -0.2}, "Al 3p": {"electrons_per_atom": 2.7, "centre_eV": -1.49, "lower_mark_eV": -3.2, "upper_mark_eV": -0.5}}, "states_at_the_fermi_level_per_eV_per_atom": 0.75, "mean_states_per_eV_per_atom_in_ranges_from_the_fermi_level": {"−1.5 to 0 eV": 0.99, "−0.3 to 0 eV": 0.75, "0 to 0.3 eV": 0.71, "0 to 1.5 eV": 1.01}, "shares_at_the_fermi_level_percent": {"Sc 3d": 43, "Y 4d": 36, "Al 3p": 14, "the rest": 7}, "states_at_the_fermi_level_per_eV_per_atom_of_its_element": {"Y 4d": 0.81, "Sc 3d": 0.97, "Al 3p": 0.31}}, "structure": {"cell": {"a": 8.162, "c": 3.899}, "sites": [["Y", "3f", 0.3987, 0, 0], ["Sc", "3g", 0.7396, 0, 0.5], ["Al", "1a", 0, 0, 0], ["Al", "2d", "1/3", "2/3", 0.5]], "relaxed_in": "r²SCAN", "starting_structure": "a calculated one from the Alexandria database"}, "ground_state": {"method": "r²SCAN", "program": "our DFT code", "energy_above_hull_meV_per_atom": 21, "magnetic_order": "ferromagnetic"}, "notes_on_the_results": {"notes": ["Within 1.5 eV of the Fermi level the density of states, per eV and atom and averaged over about 0.1 eV, is highest (1.58) at −0.90 eV. It stays above half of that from −1.23 to −0.43 eV. Within 1.5 eV of the Fermi level it is lowest (0.61) at −1.40 eV."]}, "run_times": {"this_property": ["Our DFT code, r²SCAN single point with density of states (9 atoms, 225 k-points, 1,700-point k-mesh for the density of states, spin-polarised): 89 s on 16 vCPUs (Intel Xeon)."]}}